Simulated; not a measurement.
{"series": "The ions of Ru(chd)L (L neutral), in the gas", "what_changes": "the ligand L", "about": "These values are gathered from the members' own records, and the series may have further members that aren't given here. A pair of members is compared in the methods that have both. The methods disagree on it if two put it in opposite orders, each by more than any stated margin, and it's otherwise too close to tell if one is within that margin. Signs are counted likewise. A percentage is null where the mean size is within the margin. Agreement between methods doesn't show that they're right.", "quantities": [{"quantity": "the vertical ionisation energy, in eV", "methods_and_checks": ["Single points in PySCF, in a triple-zeta basis with diffuse functions (quadruple zeta for CCSD(T)), on ωB97X-D3(BJ) structures, with a shared spin–orbit shift and, unless the value is vertical, zero-point energy. A member may never have been made. The check that follows covers only the members that are marked as within it. On 24 measured vertical ionisation energies of transition metals' compounds (d⁰ and d¹⁰ halides and oxides, metallocenes and two carbonyls), ωB97M-V is off by a mean of 0.22 eV (2.3%), which passes the limit of 5% that was set beforehand, as do its trends."], "members": [{"member": "Ru(C6H6)(chd) (L = C6H6, benzene)", "ωB97M-V": 6.77, "PBE0-D3(BJ)": 6.75, "r²SCAN-D4": 6.78, "B2GP-PLYP-D3(BJ)": 7.13}, {"member": "Ru(PhEt)(chd) (L = PhEt, ethylbenzene)", "ωB97M-V": 6.69, "PBE0-D3(BJ)": 6.65, "r²SCAN-D4": 6.68, "B2GP-PLYP-D3(BJ)": 7.03}, {"member": "Ru(chd)(CO) (L = CO, carbonyl)", "ωB97M-V": 7.34, "PBE0-D3(BJ)": 7.32, "r²SCAN-D4": 7.33, "B2GP-PLYP-D3(BJ)": 7.51}], "agreement": {"margin": 0.05, "all methods": {"on_each_member's_sign": {"agree": 3, "disagree": 0}, "on_each_pair's_order": {"agree": 3, "disagree": 0}}, "PBE0-D3(BJ) against ωB97M-V": {"on_each_member's_sign": {"agree": 3, "disagree": 0}, "on_each_pair's_order": {"agree": 3, "disagree": 0}, "mean_difference": -0.0267, "mean_absolute_difference_as_percent_of_the_mean_size": 0.4, "mean_absolute_difference_in_changes_between_members_as_percent_of_their_mean_size": 3.1}, "r²SCAN-D4 against ωB97M-V": {"on_each_member's_sign": {"agree": 3, "disagree": 0}, "on_each_pair's_order": {"agree": 3, "disagree": 0}, "mean_difference": -0.00333, "mean_absolute_difference_as_percent_of_the_mean_size": 0.1, "mean_absolute_difference_in_changes_between_members_as_percent_of_their_mean_size": 3.1}, "B2GP-PLYP-D3(BJ) against ωB97M-V": {"on_each_member's_sign": {"agree": 3, "disagree": 0}, "on_each_pair's_order": {"agree": 3, "disagree": 0}, "mean_difference": 0.29, "mean_absolute_difference_as_percent_of_the_mean_size": 4.2, "mean_absolute_difference_in_changes_between_members_as_percent_of_their_mean_size": 29.2}}}, {"quantity": "the adiabatic ionisation energy, in eV", "methods_and_checks": ["Single points in PySCF, in a triple-zeta basis with diffuse functions (quadruple zeta for CCSD(T)), on ωB97X-D3(BJ) structures, with a shared spin–orbit shift and, unless the value is vertical, zero-point energy. A member may never have been made. Each ion has the lowest form that any start reached. Other isomers weren't searched for, and may lie lower. The check that follows covers only the members that are marked as within it. On 23 measured adiabatic ionisation energies of transition metals' compounds (small oxides, carbonyls, Cp compounds and three monofluorides), ωB97M-V is off by a mean of 0.22 eV (2.9%), which passes the limit of 5% that was set beforehand, as do its trends."], "members": [{"member": "Ru(C6H6)(chd) (L = C6H6, benzene)", "ωB97M-V": 6.16, "PBE0-D3(BJ)": 6.19, "r²SCAN-D4": 6.22, "B2GP-PLYP-D3(BJ)": 6.54}, {"member": "Ru(PhEt)(chd) (L = PhEt, ethylbenzene)", "ωB97M-V": 6.06, "PBE0-D3(BJ)": 6.08, "r²SCAN-D4": 6.1, "B2GP-PLYP-D3(BJ)": 6.43}, {"member": "Ru(chd)(CO) (L = CO, carbonyl)", "ωB97M-V": 6.58, "PBE0-D3(BJ)": 6.67, "r²SCAN-D4": 6.75, "B2GP-PLYP-D3(BJ)": 6.95}], "agreement": {"margin": 0.05, "all methods": {"on_each_member's_sign": {"agree": 3, "disagree": 0}, "on_each_pair's_order": {"agree": 3, "disagree": 0}}, "PBE0-D3(BJ) against ωB97M-V": {"on_each_member's_sign": {"agree": 3, "disagree": 0}, "on_each_pair's_order": {"agree": 3, "disagree": 0}, "mean_difference": 0.0467, "mean_absolute_difference_as_percent_of_the_mean_size": 0.7, "mean_absolute_difference_in_changes_between_members_as_percent_of_their_mean_size": 13.5}, "r²SCAN-D4 against ωB97M-V": {"on_each_member's_sign": {"agree": 3, "disagree": 0}, "on_each_pair's_order": {"agree": 3, "disagree": 0}, "mean_difference": 0.09, "mean_absolute_difference_as_percent_of_the_mean_size": 1.4, "mean_absolute_difference_in_changes_between_members_as_percent_of_their_mean_size": 25.0}, "B2GP-PLYP-D3(BJ) against ωB97M-V": {"on_each_member's_sign": {"agree": 3, "disagree": 0}, "on_each_pair's_order": {"agree": 3, "disagree": 0}, "mean_difference": 0.373, "mean_absolute_difference_as_percent_of_the_mean_size": 6.0, "mean_absolute_difference_in_changes_between_members_as_percent_of_their_mean_size": 1.9}}}, {"quantity": "the adiabatic electron affinity, in eV", "methods_and_checks": ["Single points in PySCF, in a triple-zeta basis with diffuse functions (quadruple zeta for CCSD(T)), on ωB97X-D3(BJ) structures, with a shared spin–orbit shift and, unless the value is vertical, zero-point energy. A member may never have been made. Each ion has the lowest form that any start reached. Other isomers weren't searched for, and may lie lower. The check that follows covers only the members that are marked as within it. On 36 measured adiabatic electron affinities of transition metals' compounds (mostly oxides and carbonyls, with only two halides), ωB97M-V is off by a mean of 0.20 eV (9.8%), which passes the limit of 12% that was set beforehand, as do its trends."], "members": [{"member": "Ru(C6H6)(chd) (L = C6H6, benzene)", "note": "In ωB97M-V the anion lies above the neutral and a free electron, so it's at best metastable. Ru(C6H6)(chd)⁻ holds its electron so weakly that more diffuse functions might bind it markedly more.", "ωB97M-V": -0.65, "PBE0-D3(BJ)": -0.55, "r²SCAN-D4": -0.43, "B2GP-PLYP-D3(BJ)": -0.76}, {"member": "Ru(PhEt)(chd) (L = PhEt, ethylbenzene)", "note": "In ωB97M-V the anion lies above the neutral and a free electron, so it's at best metastable.", "ωB97M-V": -0.63, "PBE0-D3(BJ)": -0.53, "r²SCAN-D4": -0.42, "B2GP-PLYP-D3(BJ)": -0.74}, {"member": "Ru(chd)(CO) (L = CO, carbonyl)", "ωB97M-V": 0.72, "PBE0-D3(BJ)": 0.8, "r²SCAN-D4": 0.88, "B2GP-PLYP-D3(BJ)": 0.81}], "agreement": {"margin": 0.05, "all methods": {"on_each_member's_sign": {"agree": 3, "disagree": 0}, "on_each_pair's_order": {"agree": 2, "disagree": 0, "too_close_to_tell": 1}}, "PBE0-D3(BJ) against ωB97M-V": {"on_each_member's_sign": {"agree": 3, "disagree": 0}, "on_each_pair's_order": {"agree": 2, "disagree": 0, "too_close_to_tell": 1}, "mean_difference": 0.0933, "mean_absolute_difference_as_percent_of_the_mean_size": 14.0, "mean_absolute_difference_in_changes_between_members_as_percent_of_their_mean_size": 1.5}, "r²SCAN-D4 against ωB97M-V": {"on_each_member's_sign": {"agree": 3, "disagree": 0}, "on_each_pair's_order": {"agree": 2, "disagree": 0, "too_close_to_tell": 1}, "mean_difference": 0.197, "mean_absolute_difference_as_percent_of_the_mean_size": 29.5, "mean_absolute_difference_in_changes_between_members_as_percent_of_their_mean_size": 4.4}, "B2GP-PLYP-D3(BJ) against ωB97M-V": {"on_each_member's_sign": {"agree": 3, "disagree": 0}, "on_each_pair's_order": {"agree": 2, "disagree": 0, "too_close_to_tell": 1}, "mean_difference": -0.0433, "mean_absolute_difference_as_percent_of_the_mean_size": 15.5, "mean_absolute_difference_in_changes_between_members_as_percent_of_their_mean_size": 14.6}}}, {"quantity": "the peak of the total cross section for ionisation by electrons, in Å²", "methods_and_checks": ["The binary-encounter-Bethe (BEB) model, on PySCF's Hartree–Fock orbitals with its threshold moved to DFT's ionisation energy, or on G₀W₀'s levels from ωB97X-D3(BJ). Both have core potentials beyond Ne. On 1 measured peak cross section of a transition metal's compound, BEB on Hartree–Fock's levels is off by 0.30 Å² (2.0%), but that is too few to judge."], "members": [{"member": "Ru(C6H6)(chd) (L = C6H6, benzene)", "BEB on Hartree–Fock's levels": 33.2, "BEB on G₀W₀'s levels": 39.3}, {"member": "Ru(PhEt)(chd) (L = PhEt, ethylbenzene)", "BEB on Hartree–Fock's levels": 38.2, "BEB on G₀W₀'s levels": 45.2}, {"member": "Ru(chd)(CO) (L = CO, carbonyl)", "BEB on Hartree–Fock's levels": 23.0, "BEB on G₀W₀'s levels": 26.6}], "agreement": {"BEB on G₀W₀'s levels against BEB on Hartree–Fock's levels": {"on_each_member's_sign": {"agree": 3, "disagree": 0}, "on_each_pair's_order": {"agree": 3, "disagree": 0}, "mean_difference": 5.57, "mean_absolute_difference_as_percent_of_the_mean_size": 17.7, "mean_absolute_difference_in_changes_between_members_as_percent_of_their_mean_size": 22.4}}}, {"quantity": "the mean static electronic polarisability, in Å³", "methods_and_checks": ["ωB97M-V without its VV10 term, in PySCF, with all electrons in x2c-TZVPPall and diffuse functions. The polarisability is the electronic part alone, from the dipole in small static fields. The check that follows covers only the members that are marked as within it. On 16 measured polarisabilities (of hydrides, halides, three metallocenes and OsO4), ωB97M-V is off by a mean of 0.31 Å³ (3.6%), which passes the limit of 6% that was set beforehand, as do its trends."], "members": [{"member": "Ru(C6H6)(chd) (L = C6H6, benzene)", "ωB97M-V": 23.9}, {"member": "Ru(PhEt)(chd) (L = PhEt, ethylbenzene)", "ωB97M-V": 27.7}, {"member": "Ru(chd)(CO) (L = CO, carbonyl)", "ωB97M-V": 17.1}]}]}